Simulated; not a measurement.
{"step": "O2* → 2 O*", "covered_by": "cymene*, 1 in the cell, or 0.6 a nm²", "abbreviations": {"cymene": "p-cymene, C10H14"}, "face": "Ru(10-15)", "about": "Part of a network of reactions for the thermal atomic layer deposition of Ru on itself. The slab was cut from the crystal at rev-vdW-DF2's lattice (a = 2.711, c = 4.276 Å), and is 7.2 Å thick, with its lowest 50% of atoms held. It has narrow (0001) terraces, between steps of both close-packed sorts. In rev-vdW-DF2's tests of this slab with Cl, CO and an adatom, a finer k-mesh than the energies' moved an energy of adsorption by up to 0.01 eV (0.6%), a wider cell (where the site was the same) by 0.01 eV (0.6%), and more held layers by 0.13 eV (7.0%), where the percentages are of those energies' mean size.", "method": "Plane-wave PAW DFT in our DFT code. rev-vdW-DF2 made the structures and vibrations, from starts that learned potentials proposed, and r²SCAN+rVV10, optB88-vdW and RPBE are single points on those structures. optB88-vdW is close kin to rev-vdW-DF2, so their agreement shows little. RPBE has no dispersion, so it binds large fragments too weakly, to the slab and to each other. A star marks what is adsorbed. Energies are electronic, with no zero-point energy unless they say so. PET-MAD ran with D3 dispersion. The slab is Ru100, with its lowest 50 atoms held, in a cell of 1.69 nm² by 25 Å, with a dipole correction. Its k-mesh is 2×2 shifted for structures and 2×2 shifted for energies, which are extrapolated from a Gaussian smearing of 0.2 eV. Each energy had a search for lower electronic states. rev-vdW-DF2's also tested for a magnet, and the other methods have spin only where it found one. In a bond or a structure the slab's atoms are marked (s) and the layer's (l), and z is from the slab's highest atom under the layer alone. Atoms count as bonded within 1.22 times the sum of their covalent radii plus 0.1 Å, and hollows of different stacking aren't told apart. Wavenumbers are with the slab held still, so by the reduced mass the stretch of a bond to one of its atoms is too low, by up to about half where that atom is much the lighter. The layer is held still too, so the stretch of a heavy atom's bond to one of its light atoms can be several times too low. The layer's copies are spectators, and whatever the equation names is added to them. Every structure has that same count, which stay whole on the slab but are arranged anew, and its energy is taken against the layer alone, as its own search arranged it, which needn't be the lowest way. What is added can squeeze the spectators into the rest of a small cell, which can cost more than on a wide face at this coverage. Only a metal atom that is added, bare or in a complex, may bond to spectators, and not if one of its ligands is their like. Any other bond to one counts as another species, and so as another step. Whether such a layer would form, or last at a process's temperature, isn't tested here. Each reactant and product is at its lowest found, in a cell of its own with the whole layer. But O2* was sought by landing the free molecule, so a lower form may lie behind a barrier. A path may pass through such a form, and the values still count from the given one.", "the_layer_alone_in_rev-vdW-DF2": {"copies_by_their_bonds": {"C to 1 Ru (×5); H to 1 Ru": 1}}, "search": "The learned potential PET-MAD began 18 scans and 40 guesses with the bonds half made, tried tops in 64 further arrangements of the spectators, and refined the lowest. DFT tried 2 of its lowest paths, and a lower one may exist. Moves between sites, of the spectators too, are taken to be faster than the step.", "known_errors": ["Against 15 barriers of small molecules on Ru, Rh, Ir and NiAl, derived from measurements (three are those of functionals that match molecular beams, one of them RPBE), the mean absolute error was 0.41 eV (46% of the mean size) in rev-vdW-DF2, 0.50 (55%) in r²SCAN+rVV10, 0.35 (39%) in optB88-vdW and 0.16 (18%) in RPBE. On average rev-vdW-DF2 put the 7 from the gas 0.56 eV (77%) too low, the 5 splittings on the surface 0.29 eV (31%) too low and the 3 recombinations 0.28 eV (22%) too high. In rev-vdW-DF2, 29 differences between them of over 0.2 eV (0.87 on average) were 58% off, and 86% had the right sign. So rev-vdW-DF2 missed our pass mark (0.2 eV and 25%, with differences under 50% off and 85% right in sign). RPBE met it. Trends between faces are barely tested. No measured case had a halogen, a precursor or a large ligand, or was on Mo or a silicide.", "That check is of clean faces. Among spectators only two values were checked, water's binding among O on Ru and CO's barrier to burning among O on Rh (with 0.44 of a layer, against the measured 0.5), and the mean absolute error was 0.18 eV (20% of the mean size) in rev-vdW-DF2, 0.33 (37%) in r²SCAN+rVV10, 0.18 (21%) in optB88-vdW and 0.27 (30%) in RPBE. These are too few for a pass.", "A lower arrangement may exist. A fragment that is no step's reactant has seldom had such a start.", "Of 161 random states and tops on covered faces, a search twice as long from another seed found one lower by over 0.1 eV for 29 (18%), by 1.12 eV at most, and only a higher one for 25. It found one for 1 of the 2 that had none.", "In 14 random cases with no spin in the narrower cells, VASP's r²SCAN+rVV10 gave the saddles' heights over their two ends within 0.008 eV of this program's on average (1.0% of their mean size), and 0.04 eV at worst."], "outcome": "The top is a saddle that was converged on DFT's forces, with a negative curvature along its mode. DFT relaxations from its two sides gave the structures before and after it. Those could stop at 0.05 eV/Å, so either may be a shelf and no true minimum.", "top_above_the_reactants_eV": {"covered": {"rev-vdW-DF2": 0.19, "r²SCAN+rVV10": 0.26, "optB88-vdW": 0.09, "RPBE": 0.2, "range": "0.17 eV, 92% of their mean size (0.17 eV without RPBE)"}}, "top_above_the_free_molecule_eV": {"covered": {"rev-vdW-DF2": -2.79, "r²SCAN+rVV10": -2.71, "optB88-vdW": -2.94, "RPBE": -2.07, "range": "0.87 eV, 33% of their mean size (0.23 eV without RPBE)", "signs": "agree"}, "clean": {"rev-vdW-DF2": -2.82, "r²SCAN+rVV10": -2.77, "optB88-vdW": -2.86, "RPBE": -2.23}}, "top_above_the_products_eV": {"covered": {"rev-vdW-DF2": 3.66, "r²SCAN+rVV10": 3.88, "optB88-vdW": 3.59, "RPBE": 3.72, "range": "0.29 eV, 8% of their mean size (0.29 eV without RPBE)"}, "clean": {"rev-vdW-DF2": 3.58, "r²SCAN+rVV10": 3.85, "optB88-vdW": 3.56, "RPBE": 3.42}}, "reaction_energy_eV": {"covered": {"rev-vdW-DF2": -3.47, "r²SCAN+rVV10": -3.63, "optB88-vdW": -3.5, "RPBE": -3.52, "range": "0.16 eV, 5% of their mean size (0.16 eV without RPBE)", "signs": "agree"}}, "rise_of_the_top_from_the_clean_face_eV": {"rev-vdW-DF2": 0.03, "r²SCAN+rVV10": 0.07, "optB88-vdW": -0.08, "RPBE": 0.16, "range": "0.24 eV, of values near zero (0.15 eV without RPBE)", "signs": "differ"}, "rates": {"about": "By transition-state theory, at kT/h over the highest in free energy of the top and the two sides, with no tunnelling, diffusion or count of equivalent paths. Where two fragments meet, a constant is per site, and is to be multiplied by both coverages. The adsorbate's atoms vibrate harmonically on a rigid slab, with imaginary modes and those under 50 cm⁻¹ raised to that, which understates the entropy of what is loosely bound. They leave out the layer's own vibrations and the entropy of its arrangements.", "°C": [200, 300, 400], "forward": {"rev-vdW-DF2_zero_point_change_to_the_top_eV": -0.03, "rev-vdW-DF2_prefactor_over_the_top_at_300_°C_per_s": "8.5e+12", "log10_rate_constant_per_s": {"rev-vdW-DF2": [11.1, 11.5, 11.7], "r²SCAN+rVV10": [10.4, 10.9, 11.2], "optB88-vdW": [12.3, 12.4, 12.5], "RPBE": [11.1, 11.4, 11.7], "range": [1.9, 1.5, 1.3], "range_without_RPBE": [1.9, 1.5, 1.3]}}, "backward": {"rev-vdW-DF2_zero_point_change_to_the_top_eV": -0.04, "rev-vdW-DF2_prefactor_over_the_top_at_300_°C_per_s": "1.9e+13", "log10_rate_constant_per_s": {"rev-vdW-DF2": [-25.4, -18.6, -13.8], "r²SCAN+rVV10": [-27.7, -20.5, -15.4], "optB88-vdW": [-24.6, -17.9, -13.2], "RPBE": [-26.0, -19.1, -14.2], "range": [3.1, 2.6, 2.2], "range_without_RPBE": [3.1, 2.6, 2.2]}}, "from_the_gas": {"about": "Of an ideal gas that is trapped at every collision, and then either leaves or takes this step, on 15 sites a nm². It assumes a free way to where the path begins, which may be a ready hole in the layer, so the real chance may be orders of magnitude lower.", "collisions_per_site_and_s_at_10_Pa": [14000.0, 13000.0, 12000.0], "log10_chance_per_collision_if_the_way_in_is_free": {"rev-vdW-DF2": [0.0, 0.0, 0.0], "r²SCAN+rVV10": [0.0, 0.0, 0.0], "optB88-vdW": [0.0, 0.0, 0.0], "RPBE": [0.0, 0.0, 0.0], "range": [0.0, 0.0, 0.0], "range_without_RPBE": [0.0, 0.0, 0.0]}}}, "in_rev-vdW-DF2": {"apart": {"O2*": "O to 1 Ru (×2)", "O*": "O to 2 Ru"}, "along_the_path": {"before": {"eV_against_the_top_on_the_structures_mesh": -0.01, "parting_O1–O2_Å": 1.46, "bonded": "O to 1 Ru (×2)"}, "top": {"eV_against_the_top_on_the_structures_mesh": 0.0, "parting_O1–O2_Å": 1.53, "bonded": "O to 1 Ru (×2)"}, "after": {"eV_against_the_top_on_the_structures_mesh": -2.55, "parting_O1–O2_Å": 3.94, "bonded": "O to 1 Ru; O to 2 Ru"}}, "at_the_top": {"bonds_to_the_slab_Å": {"O1–Ru(s)": [1.89], "O2–Ru(s)": [1.89]}, "own_bonds_Å": {"O1–O2": 1.53}, "bader_charge_e": -0.9, "bader_charges_e": {"O1": -0.46, "O2": -0.44}, "work_function_eV": {"the_layer_alone": 4.07, "with_it": 4.44}, "wavenumbers_cm-1": "357i 87 200 217 530 552", "to_the_nearest_spectators_Å": ["O1–H(l) 2.62"], "structure_Å": "O1 0.00 0.00 1.68; O2 -0.73 1.34 1.69; Ru(s) 0.64 -0.22 -0.08; Ru(s) -0.60 2.06 -0.05; H(l) 2.04 -1.47 2.42"}}, "notes": ["Some of the clean face's values are from a cell of another width."], "doubts": ["The barrier to getting through the layer from the gas has no estimate here, and may be what limits this step.", "Some of these results are doubtful; see the notes after them."], "notes_on_the_results": {"doubts": ["In rev-vdW-DF2 1 of 4 starts of O2* didn't stay as they were. The lowest of those became 2 O*, 2.56 eV below the given state, which may be short-lived.", "On PET-MAD 12 of 56 starts of O2* broke up, so it may split where it reaches the slab, as most of those starts put it in a ready hole in the layer. Its state is only the lowest that stayed whole."]}, "run_times": ["a search for a fragment's layers with the learned potential PET-MAD (220 atoms): 4,286 s on 16 vCPUs (AMD EPYC).", "anneals by molecular dynamics, and relaxations with a learned potential, and not DFT (124 atoms): 98 s on one shared H100.", "relaxations with a learned potential, and not DFT (124 atoms): 2 s on one shared H100.", "rev-vdW-DF2 relaxation of a slab in our DFT code, 6 runs (124 atoms): 366 to 1,085 s each on 16 vCPUs (AMD EPYC, Intel Xeon).", "rev-vdW-DF2 single point on a slab in our DFT code, with a search for lower electronic states, 3 runs (124 to 126 atoms): 75 to 2,079 s each on 16 vCPUs (AMD EPYC, Intel Xeon).", "a search for a fragment's poses with the learned potential PET-MAD (102 atoms): 340 s on 16 vCPUs (AMD EPYC).", "a search for a step's saddles with the learned potential PET-MAD, 2 runs (102 to 126 atoms): 1,234 to 1,706 s each on 16 vCPUs (AMD EPYC, Intel Xeon).", "a search for a fragment's poses among spectators with the learned potential PET-MAD (126 atoms): 696 s on 16 vCPUs (Intel Xeon).", "rev-vdW-DF2 search for a saddle and its ends in our DFT code, with the learned potential PET-MAD choosing the steps (126 atoms): 1,835 s on 16 vCPUs (Intel Xeon).", "r²SCAN+rVV10 single point on a slab in our DFT code, with a search for lower electronic states, 2 runs (124 to 126 atoms): 339 to 368 s each on 16 vCPUs (AMD EPYC).", "optB88-vdW single point on a slab in our DFT code, with a search for lower electronic states, 2 runs (124 to 126 atoms): 65 to 112 s each on 16 vCPUs (AMD EPYC, Intel Xeon).", "RPBE single point on a slab in our DFT code, with a search for lower electronic states, 2 runs (124 to 126 atoms): 64 to 129 s each on 16 vCPUs (AMD EPYC, Intel Xeon).", "rev-vdW-DF2 force constants of an adsorbate by finite differences in our DFT code (126 atoms): 617 s on 16 vCPUs (Intel Xeon)."]}